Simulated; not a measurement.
{"formula": "Sr4N2Te", "space_group": "Cmcm", "property": "lattice thermal conductivity", "of": {"temperature_K": 300}, "method": {"name": "harmonic phonons by finite displacements in r²SCAN+rVV10", "program": "Our DFT code for the forces and phonopy 4.13 for the interpolation, with our own scripts for the force constants and sums", "known_error": "In our tests of r²SCAN, 11 of 136 crystals with a measured structure had an imaginary mode, and in 7 crystals whose lowest mode was at 20i to 73i cm⁻¹, VASP's lay within 9 cm⁻¹ of it."}, "notes": ["Wavevectors q are in the reciprocal axes of the conventional cell. After ≡ comes the shortest equivalent one.", "The values leave out spin–orbit coupling.", "The remaining notes are on the crystal's structure and ground state.", "Without spin–orbit coupling, a narrow gap in r²SCAN+rVV10 of a compound of Sb, Te, Hg or Tl can be too wide as well as too narrow."], "values": {"conductivity_W_per_m_K": null}, "structure": {"cell": {"a": 4.074, "b": 13.152, "c": 13.29}, "sites": [["Sr", "4a", 0, 0, 0], ["Sr", "4c", 0, 0.4219, 0.25], ["Sr", "8f", 0, 0.2624, 0.5972], ["N", "8f", 0, 0.3601, 0.0665], ["Te", "4c", 0, 0.1086, 0.25]], "relaxed_in": "r²SCAN+rVV10", "starting_structure": "a calculated one from the Alexandria database"}, "ground_state": {"method": "r²SCAN+rVV10", "program": "our DFT code", "energy_above_hull_meV_per_atom": 82, "magnetic_order": "none"}, "notes_on_the_results": {"notes": ["No conductivity was calculated, since the Boltzmann equation needs every phonon to be real.", "There are imaginary modes at 4 of the 6 wavevectors that were calculated. The lowest calculated mode is 45i cm⁻¹ at the zone-boundary point q = (1, 0, 0) ≡ (0, 1, 0). It has 90% of its kinetic energy on Sr, and moves the atoms mostly along a. Sr moves furthest. So the crystal would distort at 0 K, unless zero-point motion prevents it. Heat can make such a structure stable, which harmonic phonons can't show."]}, "run_times": {"this_property": ["Our DFT code, r²SCAN+rVV10 single point, 63 runs: from 15 s (14 atoms, 192 k-points) to 2.0 min (28 atoms, 96 k-points) on 16 vCPUs, summing to 63 min.", "Our DFT code, r²SCAN DFPT permittivity and Born charges with their ground state (14 atoms, 108 k-points, further k-points of its own for the field's response): 72 s on 16 vCPUs (Intel Xeon).", "phonopy, phonon spectrum and thermal properties from given force constants (14 atoms): 2 s on 4 vCPUs (AMD EPYC).", "phonopy, phonon density of states from given force constants (14 atoms): 2 s on 4 vCPUs (AMD EPYC).", "Together these used 17 vCPU-hours."]}}